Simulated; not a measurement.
{"formula": "Rh2Ge3Se3", "space_group": "R-3", "property": "point defect", "of": {"defect": "Se vacancy", "site": ["Se", "18f", 0.0242, 0.1866, 0.3338]}, "method": {"name": "DD-RSH-CAM supercell at one k-point, with the atoms held where r²SCAN left them after a search in PBEsol, and corrected for its size", "program": "VASP 6.6.1, with our DFT code for the band gap and the permittivities, and pydefect 0.10.1 for the correction", "known_error": "Seven anion vacancies' levels were 0.2 eV from measured ones on average."}, "notes": ["Each charge's spin was chosen at a k-point that splits degenerate levels, and in PBEsol unless another came close there, so a higher one may be the true one."], "caution": "Some of these results are doubtful; see the notes after them.", "structure": {"cell": {"a": 12.125, "c": 14.93}, "sites": [["Rh", "6c", 0, 0, 0.2469], ["Rh", "18f", 0.0011, 0.4973, 0.2491], ["Ge", "18f", 0.0106, 0.174, 0.8391], ["Ge", "18f", 0.0587, 0.6036, 0.106], ["Se", "18f", 0.0242, 0.1866, 0.3338], ["Se", "18f", 0.0509, 0.597, 0.5966]], "relaxed_in": "r²SCAN", "starting_structure": "a calculated one from the Materials Project"}, "values": {"host_band_gap_eV": 0.88}, "ground_state": {"method": "r²SCAN", "program": "our DFT code", "energy_above_hull_meV_per_atom": 0, "magnetic_order": "none"}, "notes_on_the_results": {"notes": ["Charges from +2 to −4 were calculated, in a supercell of 64 atoms whose images lie 12.1 Å apart. There, at one mean-value k-point, away from Γ, VASP relaxed 24 defect structures with PBEsol, and then, with r²SCAN, the best at each charge that the defect held. A relaxation stops, often at its first step in the second functional, once it is predicted to gain under 4 meV more in the first or 8 meV in the second, and that gain is counted. One that runs out of steps may have up to 50 meV left. The size correction (after Kumagai and Oba) uses a static permittivity of 22. Of two sites it is on the one that is lowest at a charge of 0, by 0.20 eV in PBEsol. Its other charges were started only there, and on another site its levels may differ.", "VASP then ran DD-RSH-CAM on five of the defect's structures and on the perfect cell, with the atoms held. Those are the states that were stable in r²SCAN or might become so, and the hybrid hasn't tested any other charge. The valence-band top is the perfect cell's highest level, moved by r²SCAN's step from its k-point to the true top, and the gap of 0.9 eV is DD-RSH-CAM's by our DFT code. DD-RSH-CAM's share of exact exchange falls from 100% at short range to 6% at long range, which is the inverse of the crystal's electronic permittivity, and is half way between at 0.4 Å. Where a band edge is made of d levels whose shell isn't full, DD-RSH-CAM's gap can be far too wide: by 1 to 3 eV in the monoxides from MnO to NiO (Liu et al., 2020, J. Phys.: Condens. Matter 32, 015502). In our tests it is 0.7 eV too wide in TiO₂, whose shell is empty, and in LiCoO₂, whose cobalt has no moment, it is 6.5 eV where HSE06 gives 4.2.", "A carrier is widely spread in the hybrid. In so small a cell its exchange with itself and the size correction then make its level too deep, so that isn't settled.", "A charge of −4 isn't counted, since its last carriers are probably the band's own, which only so small a cell holds near the defect.", "As the Fermi level rises through the gap, the defect's charge seems to go from +2 to +1, then 0, then −1, then −4. (+2/+1) isn't settled, and came out 0.01 eV above the valence-band top and 0.86 eV below the conduction-band bottom. (+1/0) isn't settled, and came out 0.04 eV above the valence-band top and 0.84 eV below the conduction-band bottom. (0/−1) isn't settled, and came out 0.50 eV above the valence-band top and 0.37 eV below the conduction-band bottom. (−1/−4) isn't settled: at a charge of −2, a further hole may well be held like the one before it, but this method can't show by how much. The charge of −1 may not be stable at all, since the state at a charge of −3 may lie lower.", "Counting from the valence-band top, the study from r²SCAN's energies, in HSE06's gap of 1.0 eV, has (0/−1) at 0.71 eV. That puts (0/−1) 0.26 eV below HSE06's conduction-band bottom.", "At a charge of 0, its 2 nearest Rh (at first 2.50 to 2.55 Å away) move by under 0.05 Å on average, and its 2 nearest Ge (at first 2.52 to 2.68 Å away) move by up to 0.4 Å outwards and 0.4 Å inwards. At a charge of −1, with one unpaired electron and 59% of the atoms' spin on four Rh, its 2 nearest Rh (at first 2.50 to 2.55 Å away) move by under 0.05 Å on average, and its 2 nearest Ge (at first 2.52 to 2.68 Å away) move by up to 0.4 Å outwards and 0.4 Å inwards. At a charge of +1, with one unpaired electron and 32% of the atoms' spin on two Rh, its 2 nearest Rh (at first 2.50 to 2.55 Å away) move by under 0.05 Å on average, and its 2 nearest Ge (at first 2.52 to 2.68 Å away) move about 0.25 Å outwards. At a charge of +2, its 2 nearest Rh (at first 2.50 to 2.55 Å away) move about 0.05 Å outwards, and its 2 nearest Ge (at first 2.52 to 2.68 Å away) move about 0.3 Å outwards. At a charge of −4, with two unpaired electrons and 51% of the atoms' spin on four Rh, its 2 nearest Rh (at first 2.50 to 2.55 Å away) move about 0.05 Å outwards, and its 2 nearest Ge (at first 2.52 to 2.68 Å away) move about 0.3 Å inwards.", "At a charge of −1 and −4 a carrier has a wide orbital, which in so small a cell gains up to 0.11 eV too much by exchange with itself, so it may be bound that much less.", "This method has missed carriers that trap themselves on low-spin Co in its oxides, so it may miss one on Rh here, and a level near a band edge may in truth be deeper. That near the valence-band top, and at so high a charge, (+2/+1) may not lie in the gap at all, given the error of the correction for the cell's size.", "These further numbers aren't settled. By DD-RSH-CAM's own states, at +2, +1, 0, −1 and −4, (−1/−4) lies 0.01 eV below the conduction-band bottom. The energy of so spread an electron depends on the cell. At its one k-point, the perfect crystal's lowest empty level lies 0.12 eV above the conduction-band bottom, and the electron gains up to 0.11 eV by exchange with itself.", "The remaining notes are on the crystal's structure and ground state.", "At its size, the gap in r²SCAN is typically 20 to 40% too narrow, by our tests, and can be under half the real one."]}, "run_times": {"this_property": ["Our DFT code, r²SCAN DFPT permittivity and Born charges with their ground state (32 atoms, 54 k-points, further k-points of its own for the field's response): 4.1 min on 16 vCPUs (AMD EPYC).", "Our DFT code, RPA@r²SCAN dielectric matrix at one q-point with its ground state (32 atoms, 1 k-point, 2,643 empty bands, 100 eV screening cutoff): 2.4 min on 16 vCPUs (AMD EPYC).", "Our DFT code, DD-RSH-CAM single point, 2 runs (32 atoms, 32 k-points): 6.4 to 7.0 min each on 32 vCPUs (AMD EPYC).", "Our DFT code, DD-RSH-CAM's screened stand-in single point with band energies (32 atoms, 32 k-points, bands at 1 k-point): 7.0 min on 32 vCPUs (AMD EPYC).", "Our DFT code, r²SCAN single point (32 atoms, 3×3×3 k-mesh): 26 s on 4 vCPUs (AMD EPYC).", "Our DFT code, HSE06 single point with band energies (32 atoms, 32 k-points, bands at 1 k-point): 5.1 min on 32 vCPUs (AMD EPYC).", "Our DFT code, HSE06 single point (32 atoms, 32 k-points): 3.8 min on 32 vCPUs (AMD EPYC).", "Our DFT code, r²SCAN single point with band energies (32 atoms, 32 k-points, bands at 4 k-points): 14 s on 16 vCPUs (AMD EPYC).", "Our DFT code, r²SCAN DFPT Γ-point phonons, permittivity and Born charges with their ground state (32 atoms, 54 k-points, further k-points of its own for the field's response): 10 min on 16 vCPUs (AMD EPYC).", "pydefect, finite-size charge corrections, 33 runs: 2 to 3 s each on 4 vCPUs, summing to 80 s.", "Its runs, timed or not, include those on the perfect crystal, and the semilocal search for the defect's structures."]}}